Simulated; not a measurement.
{"formula": "Zr4AlSi", "space_group": "P4/mcc", "property": "electric field gradients and quadrupole couplings", "method": {"name": "r²SCAN", "program": "dft", "known_error": "In our tests on 74 crystals, 83 quadrupole couplings of various elements lay typically 10% from the measured ones, and within 25% four times in five, though small ones can be far off."}, "notes": ["The gradients are for atoms at rest. Vzz is the tensor's principal value of largest size. A coupling is the size of eQVzz/h, for the isotope's tabulated quadrupole moment Q (Stone, IAEA, INDC(NDS)-0833, 2021)."], "caution": "Some of these results are doubtful; see the notes after them.", "values": {"sites": {"Zr": {"Vzz_1e21_V_per_m2": 7.69, "asymmetry": 0.19, "isotope": "91Zr", "quadrupole_coupling_size_MHz": 32.7, "highest_NQR_line_MHz": 9.75}, "Al": {"Vzz_1e21_V_per_m2": 1.2, "asymmetry": 0.0, "Vzz_axis": "along c (towards a neighbouring Al)", "isotope": "27Al", "quadrupole_coupling_size_MHz": 4.27, "highest_NQR_line_MHz": 1.28}, "Si": {"Vzz_1e21_V_per_m2": 4.83, "asymmetry": 0.0}}}, "structure": {"cell": {"a": 6.705, "c": 5.389}, "sites": [["Zr", "8m", 0.1601, 0.3513, 0], ["Al", "2a", 0, 0, 0.25], ["Si", "2c", 0.5, 0.5, 0.25]], "relaxed_in": "r²SCAN", "starting_structure": "a calculated one from the Alexandria database"}, "ground_state": {"method": "r²SCAN", "program": "dft", "energy_above_hull_meV_per_atom": 24, "magnetic_order": "none"}, "notes_on_the_results": {"notes": ["By Löwdin's projections, Al's p orbital along the axis of Vzz holds 0.75 electrons, and the two across it 0.93 each on average. These counts move charge from anions to cations, so they compare only between sites with like neighbours, and to about 0.03 electron. In our tests an imbalance of under 0.2 electron followed the gradient poorly.", "At Zr and Si, a coarser mesh of k-points may change the gradient by up to a quarter, or by 0.04 × 10²¹ V/m² where it is small."]}, "run_times": {"this_property": ["r²SCAN single point with electric field gradients (12 atoms, 768 k-points): 10 s on 16 vCPUs (AMD EPYC).", "r²SCAN single point with electric field gradients (12 atoms, 360 k-points): 18 s on 4 vCPUs (AMD EPYC).", "r²SCAN single point (12 atoms, 360 k-points): 29 s on 4 vCPUs (Intel Xeon).", "Together these used 5.8 vCPU-minutes."]}}